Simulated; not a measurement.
{"formula": "CsAuF6", "space_group": "R-3", "property": "Raman spectrum", "method": {"name": "harmonic modes at Γ, from force constants, Born charges and Raman tensors by perturbation theory in r²SCAN, with Placzek's formula for a powder's areas at 532 nm and 300 K, off resonance", "program": "The DFT code, with our own scripts for the modes, their symmetries and their areas", "known_error": "In our tests on 40 insulators, half of 110 measured Raman lines were met within 1.4%, and nine in ten within 7%; the line of largest area was the one that is measured strongest in 8 of 10 crystals (whose spectra we took from memory), and no efficiency was set against a measured one."}, "notes": ["Strongest means of largest area. Widths aren't calculated, and a narrow line may stand taller.", "Only a few kinds of bond are examined in naming a mode's motion, so it may also stretch others.", "The values leave out spin–orbit coupling.", "The remaining notes are on the crystal's structure and ground state.", "In our tests on compounds of Rh, Ir, Pd, Pt or Au with oxygen or a halogen, the gap in r²SCAN was typically 30 to 50% narrower than HSE06's, which may itself be too wide.", "With spin–orbit coupling a gap in r²SCAN is usually too narrow, so it needn't be nearer the real one than the gap without."], "caution": "Some of these results are doubtful; see the notes after them.", "structure": {"cell": {"a": 7.864, "c": 7.968}, "sites": [["Cs", "3a", 0, 0, 0], ["Au", "3b", 0, 0, 0.5], ["F", "18f", 0.0496, 0.2165, 0.6411]], "relaxed_in": "r²SCAN", "starting_structure": "a calculated one from the Materials Cloud three-dimensional crystals database, as copied in the data set Massive Atomic Diversity"}, "values": {"lines_allowed_by_symmetry": 6, "strongest_line_cm-1": 595, "strongest_line_percent_of_area": 37, "strongest_line_efficiency_1e-9_per_cm_per_sr": 250, "total_efficiency_1e-9_per_cm_per_sr": 670, "lines": [{"frequency_cm-1": 76, "symmetry": "Ag", "area_percent_of_strongest": 2, "kinetic_energy_and_motion": "F 100%; turns AuF₆ groups"}, {"frequency_cm-1": 77, "symmetry": "Eg", "area_percent_of_strongest": 11, "kinetic_energy_and_motion": "F 100%; turns AuF₆ groups"}, {"frequency_cm-1": 205, "symmetry": "Ag", "area_percent_of_strongest": 29, "kinetic_energy_and_motion": "F 100%; bends AuF₆ groups"}, {"frequency_cm-1": 211, "symmetry": "Eg", "area_percent_of_strongest": 60, "kinetic_energy_and_motion": "F 100%; bends AuF₆ groups"}, {"frequency_cm-1": 590, "symmetry": "Eg", "area_percent_of_strongest": 65, "kinetic_energy_and_motion": "F 100%; stretches Au–F antisymmetrically"}, {"frequency_cm-1": 595, "symmetry": "Ag", "area_percent_of_strongest": 100, "kinetic_energy_and_motion": "F 100%; stretches Au–F symmetrically"}], "optical_modes_by_where_symmetry_allows_them": {"Raman": "3Ag + 3Eg", "infrared": "4Au + 4Eu"}, "mean_electronic_permittivity": 2.44}, "ground_state": {"method": "r²SCAN", "program": "dft", "energy_above_hull_meV_per_atom": 0, "magnetic_order": "none"}, "notes_on_the_results": {"notes": ["In the vibration at 595 cm⁻¹, with the largest move of an atom taken as 0.1 Å, the first-order changes of length include +0.10 Å for Au–F (1.91 Å long) and −0.08 to −0.01 Å for Cs–F (3.11 to 3.25 Å long, and changing most at 3.11).", "With a least direct gap of only 2.94 eV in r²SCAN, the Raman strengths are rough, and in our test a gap of 1.2 eV gave ZnO the wrong strongest line. They grow fast as a gap narrows, so any error in the gap shows in them, and a laser of 2.33 eV that is near the real gap, or above it, gives other strengths, by resonance.", "A separate calculation of its harmonic spectrum, by frozen waves, found no imaginary mode at its own wavevectors."]}, "run_times": {"this_property": ["r²SCAN DFPT Γ-point phonons, permittivity and Born charges with their ground state (8 atoms, 5×5×5 k-mesh, further k-points of its own for the field's response): 16 s on 16 vCPUs (AMD EPYC).", "r²SCAN DFPT Raman tensors and χ⁽²⁾ with their ground state (8 atoms, 5×5×5 k-mesh, further k-points of its own for the field's response): 14 s on 16 vCPUs (AMD EPYC).", "Together these used 8.0 vCPU-minutes."]}}